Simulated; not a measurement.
{"formula": "RbAg2TeBr8", "space_group": "P-1", "property": "refractive index and optical absorption", "method": {"name": "r²SCAN+rVV10 by independent particles, moved to HSE06's gap, without excitons, local fields, phonons or spin–orbit coupling", "program": "dft", "known_error": "We have no test on magnets, and in our tests on 54 other crystals with direct gaps over 1.2 eV, it missed the refractive index measured below the gap by 3% on average."}, "notes": ["In a magnet one shift for all transitions is crude, and those within an ion's own shell, which colour many such crystals, are missing. If p, d or f levels of Te form a band edge, spin–orbit coupling mixes them, which can brighten a weak or forbidden transition, though not one that parity forbids, and can shrink the spread between polarisations.", "The onsets share the error of HSE06's gap. We have no test on such magnets, and in our tests on 44 magnetic insulators of 3d metals HSE06 missed the measured gap by 0.7 eV on average.", "The remaining notes are on the crystal's structure and ground state.", "r²SCAN+rVV10 can choose the wrong magnetic order, or give one to a crystal that really has none."], "caution": "Some of these results are doubtful; see the notes after them.", "structure": {"cell": {"a": 6.749, "b": 6.577, "c": 8.904, "alpha": 76.37, "beta": 80.72, "gamma": 81.47}, "sites": [["Rb", "1a", 0, 0, 0], ["Ag", "2i", 0.4705, 0.5326, 0.2134], ["Te", "1g", 0, 0.5, 0.5], ["Br", "2i", 0.0826, 0.5465, 0.7813], ["Br", "2i", 0.1858, 0.8406, 0.345], ["Br", "2i", 0.3633, 0.2621, 0.4786], ["Br", "2i", 0.4911, 0.2145, 0.0621]], "relaxed_in": "r²SCAN+rVV10", "starting_structure": "a calculated one from the Alexandria database"}, "values": {"refractive_index_at_long_wavelengths": 3.58, "electronic_permittivity": 12.8, "refractive_index_at_589_nm": 2.36, "refractive_index_at_589_nm_by_polarisation": {"at 24° from b": 1.85, "nearly perpendicular to the bc plane": 2.48, "at 37° from c": 2.69}, "birefringence_at_long_wavelengths": 2.646, "birefringence_at_589_nm": 0.846, "abbe_number": null, "onset_of_direct_absorption_at_1_per_μm_eV": 0.52, "onset_above_band_gap_eV": 0.19, "onset_of_direct_absorption_at_10_per_μm_eV": 0.55, "direct_absorption_at_589_nm_per_μm": 3.1, "efficiency_of_an_ideal_solar_cell_0.5_μm_thick_by_direct_absorption_percent": 6.0}, "ground_state": {"method": "r²SCAN+rVV10", "program": "dft", "energy_above_hull_meV_per_atom": 57, "magnetic_order": "antiferromagnetic"}, "notes_on_the_results": {"notes": ["Every transition is moved up by 0.24 eV, which makes the least direct gap 0.52 eV, as in HSE06. The band gap in HSE06 is 0.33 eV, and without phonons nothing is absorbed between the two.", "The transition across r²SCAN+rVV10's least direct gap is weak: its Kane energy 2|p|²/m is 0.07 eV, as a mean over polarisations. No transition at that point up to 3.0 eV higher has a mean Kane energy of 1 eV. But absorption is strong just above that gap, so the transition across the least direct gap doesn't describe the edge.", "Some polarisation reaches 1 per μm at 0.52 eV, and at 0.62 eV all of them do, a spread of 0.10 eV. The first polarisation lies at 35° from b and the last at 30° from a, 86° apart.", "Up to 8 eV, the mean ε₂, smoothed by 0.1 eV, has peaks of 23 at 0.7 eV, 1.3 at 1.6 eV, 6.0 at 3.4 eV and 4.7 at 4.3 eV.", "Light of 589 nm lies above the direct gap, so the index there is the real part of a complex one, which we haven't tested and which can change fast with the wavelength. The mean index rises by 0.4589 from 656 to 486 nm, for an Abbe number of 3.0, which doesn't count, since the crystal absorbs at or near those wavelengths.", "Sunlight (AM1.5G) offers 68.4 mA/cm² above the band gap of 0.33 eV, of which a film 500 nm thick on a mirror, with no reflection at its front, absorbs 64.9 by direct transitions. With only the radiative loss of a perfect absorber with that gap, a film's efficiency would be 6.0%.", "Where absorption is strong near so narrow a direct gap, a small error in that gap changes the index greatly, even at long wavelengths. So the index, the permittivity and any birefringence may be far off.", "The remaining notes are on the crystal's structure and ground state.", "The crystal's relaxation moved far from the starting structure.", "In r²SCAN+rVV10, a gap as narrow as this crystal's is often half the real one, or less."]}, "run_times": {"this_property": ["HSE06 single point with band energies, 2 runs (24 atoms, 12 k-points, spin-polarised): 89 s (bands at 9 k-points) and 2.1 min (bands at 14 k-points) on 32 vCPUs (Intel Xeon).", "PBEsol+U single point (24 atoms, 9 k-points, spin-polarised): 30 s on 4 vCPUs (Intel Xeon).", "HSE06 single point (24 atoms, 12 k-points, spin-polarised): 42 s on 32 vCPUs (Intel Xeon).", "r²SCAN+rVV10 single point with independent-particle optics (24 atoms, 128 k-points, 32-point k-mesh for the optics, 250 bands, k·p interpolation between the k-points, spin-polarised): 5.7 min on 16 vCPUs (Intel Xeon).", "r²SCAN+rVV10 single point with independent-particle optics (24 atoms, 128 k-points, 1 k-point for the optics, 32 empty bands, spin-polarised): 3.2 min on 16 vCPUs (Intel Xeon).", "Together these used 4.7 vCPU-hours."]}}